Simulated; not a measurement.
{"formula": "MgAs2Te4", "space_group": "R-3m", "property": "phonon spectrum", "method": {"name": "harmonic phonons by finite displacements in r²SCAN+rVV10", "program": "The DFT code for the forces and phonopy 4.13 for the interpolation, with our own scripts for the force constants and sums", "known_error": "In our tests of r²SCAN on insulators without moments, the highest optical frequency at Γ, without any longitudinal shift, was typically 1.3% from the measured one (91 crystals) and the entropy at 298 K 1.2% (62), with nine in ten within about 6 and 4%, but one soft polar mode was 30% too low."}, "notes": ["The force constants are from frozen waves at 4 distinct wavevectors, on a superlattice that is at least 8 Å across.", "The LO–TO splitting is from Born charges and ε∞ found by perturbation theory with r²SCAN.", "The optical frequencies at Γ are without the shift of the longitudinal modes.", "The sums over the modes are given whether or not the crystal survives to each temperature, and leave out anharmonicity and thermal expansion.", "An instability between the calculated wavevectors could be missed, as could a weak one to a uniform strain.", "The Debye temperature is that of a Debye spectrum with the same mean frequency, and can lie far from the usual one, which rests on the sound waves.", "The dispersion's lines are in the reciprocal axes of the conventional cell, and run from Γ up to the wave that doubles the primitive cell. A point with * is interpolated, which is least sure for the lowest branches, and can make a real mode imaginary. At ζ = 0 the longitudinal modes have their shift for that direction. On a superlattice under 10 Å across, a low mode with * can be off by half or more, as one was in our test of HfVGe.", "Wavevectors q are in the reciprocal axes of the conventional cell.", "The values leave out spin–orbit coupling.", "The remaining notes are on the crystal's structure and ground state.", "Without spin–orbit coupling, a narrow gap in r²SCAN+rVV10 of a compound of Sb, Te, Hg or Tl can be too wide as well as too narrow."], "caution": "Some of these results are doubtful; see the notes after them.", "values": {"has_imaginary_modes": false, "highest_frequency_cm-1": 262, "optical_frequencies_at_gamma_cm-1": [38, 38, 57, 59, 59, 73, 73, 99, 103, 103, 123, 123, 125, 185, 190, 190, 204, 240], "highest_longitudinal_frequency_at_gamma_cm-1": 262, "frequencies_at_zone_boundary_cm-1": {"q = (0, 0, 3/2)": [16, 16, 22, 33, 33, 51, 59, 59, 69, 69, 105, 110, 110, 119, 119, 124, 190, 190, 200, 204, 262], "q = (0, 1/2, 1)": [52, 60, 61, 62, 69, 78, 81, 86, 88, 96, 98, 98, 107, 107, 111, 123, 162, 172, 193, 198, 231], "q = (1/2, 0, 1/2)": [55, 59, 63, 66, 70, 72, 83, 84, 90, 92, 96, 102, 104, 110, 111, 123, 159, 173, 193, 198, 231]}, "dispersion_cm-1": {"(ζ, 0, 0)": {"ζ = 0": [0, 0, 0, 38, 38, 57, 59, 73, 73, 87, 99, 103, 123, 123, 125, 159, 185, 190, 204, 208, 240], "ζ = 3/8*": [50, 55, 59, 65, 74, 76, 77, 84, 89, 94, 98, 102, 109, 113, 126, 132, 162, 173, 191, 195, 229], "ζ = 3/4*": [44, 53, 54, 58, 59, 71, 76, 77, 86, 93, 104, 105, 111, 115, 144, 154, 172, 174, 187, 201, 224], "ζ = 9/8*": [24, 35, 42, 44, 51, 55, 61, 66, 84, 93, 102, 111, 116, 119, 131, 146, 188, 188, 192, 213, 231], "ζ = 3/2": [52, 60, 61, 62, 69, 78, 81, 86, 88, 96, 98, 98, 107, 107, 111, 123, 162, 172, 193, 198, 231]}, "(ζ, ζ, 0)": {"ζ = 0": [0, 0, 0, 38, 38, 57, 59, 73, 73, 87, 99, 103, 123, 123, 125, 159, 185, 190, 204, 208, 240], "ζ = 1/6*": [42, 57, 58, 60, 70, 74, 80, 81, 89, 94, 98, 105, 106, 114, 152, 155, 165, 167, 188, 200, 218], "ζ = 1/4*": [58, 63, 65, 73, 82, 82, 85, 89, 89, 90, 95, 102, 105, 110, 137, 137, 150, 154, 193, 200, 213], "ζ = 1/3*": [58, 65, 70, 72, 84, 86, 86, 93, 93, 97, 97, 104, 115, 118, 125, 125, 139, 144, 198, 203, 203], "ζ = 1/2": [52, 60, 61, 62, 69, 78, 81, 86, 88, 96, 98, 98, 107, 107, 111, 123, 162, 172, 193, 198, 231]}, "(0, 0, ζ)": {"ζ = 0": [0, 0, 0, 38, 38, 57, 59, 59, 73, 73, 103, 103, 104, 123, 123, 125, 190, 190, 200, 204, 262], "ζ = 3/8*": [5, 5, 8, 37, 37, 57, 59, 59, 73, 73, 104, 104, 104, 123, 123, 125, 190, 190, 200, 204, 262], "ζ = 3/4*": [10, 10, 15, 36, 36, 54, 59, 59, 71, 71, 104, 106, 106, 121, 121, 125, 190, 190, 200, 204, 262], "ζ = 9/8*": [14, 14, 20, 34, 34, 52, 59, 59, 70, 70, 105, 109, 109, 120, 120, 124, 190, 190, 200, 204, 262], "ζ = 3/2": [16, 16, 22, 33, 33, 51, 59, 59, 69, 69, 105, 110, 110, 119, 119, 124, 190, 190, 200, 204, 262]}}, "density_of_states": {"bin_width_cm-1": 20, "percent_of_modes": [0, 1, 11, 18, 20, 16, 5, 7, 5, 9, 3, 3, 0, 0]}, "mean_frequency_cm-1": 112, "mean_frequency_by_element_cm-1": {"Mg": 189, "As": 112, "Te": 92}, "debye_temperature_of_the_mean_frequency_K": 215, "widest_gap_cm-1": 0, "zero_point_energy_meV_per_atom": 20.8, "vibrational_free_energy_meV_per_atom": {"50 K": 20, "100 K": 13, "200 K": -15, "298 K": -54, "600 K": -219, "1000 K": -498}, "vibrational_entropy_J_per_K_mol_atoms": {"50 K": 7.1, "100 K": 18.5, "200 K": 33.7, "298 K": 43.2, "600 K": 60.4, "1000 K": 73.1}, "isochoric_heat_capacity_J_per_K_mol_atoms": {"50 K": 12.3, "100 K": 19.8, "200 K": 23.4, "298 K": 24.2, "600 K": 24.8, "1000 K": 24.9}, "isochoric_specific_heat_at_298_K_J_per_g_K": 0.248, "mean_on_site_force_constant_N_per_m": {"Mg": 54, "As": 66, "Te": 72}, "rms_displacement_along_one_axis_at_298_K_Å": {"Mg": 0.119, "As": 0.127, "Te": 0.106}, "rms_displacement_along_one_axis_at_0_K_Å": {"Mg": 0.064, "As": 0.05, "Te": 0.04}, "rms_displacement_by_axis_at_298_K_Å": {"Mg": {"c": 0.125, "perpendicular to c": 0.115}, "As": {"c": 0.134, "perpendicular to c": 0.123}, "Te": {"c": 0.116, "perpendicular to c": 0.1}}}, "structure": {"cell": {"a": 4.106, "c": 40.143}, "sites": [["Mg", "3a", 0, 0, 0], ["As", "6c", 0, 0, 0.423], ["Te", "6c", 0, 0, 0.1276], ["Te", "6c", 0, 0, 0.2904]], "relaxed_in": "r²SCAN+rVV10", "starting_structure": "a calculated one from the Alexandria database"}, "ground_state": {"method": "r²SCAN+rVV10", "program": "dft", "energy_above_hull_meV_per_atom": 55, "magnetic_order": "none"}, "notes_on_the_results": {"notes": ["The zone's boundary is listed only where a wave doubles the cell. The softest mode there has 66% of its kinetic energy on Te and 30% on As, and moves the atoms mostly perpendicular to c. As moves furthest.", "The spectrum has no gap wider than 6 cm⁻¹.", "The displacements are rough, since they rest on long waves that slide layers, chains or molecules past one another."]}, "run_times": {"this_property": ["r²SCAN+rVV10 single point (7 atoms, 392 k-points): 14 s on 4 vCPUs (AMD EPYC).", "r²SCAN+rVV10 single point, 28 runs: from 16 s (7 atoms, 392 k-points) to 44 s (14 atoms, 196 k-points) on 16 vCPUs (AMD EPYC), summing to 15 min.", "r²SCAN DFPT permittivity and Born charges with their ground state (7 atoms, 128 k-points, 432-point k-mesh for the density and further k-points of its own for the field's response): 34 s on 16 vCPUs (AMD EPYC).", "phonopy, phonon spectrum and thermal properties from given force constants (7 atoms): 2 s on 4 vCPUs (AMD EPYC).", "phonopy, phonon density of states from given force constants (7 atoms): 2 s on 4 vCPUs (AMD EPYC).", "phonopy, phonon dispersion from given force constants (7 atoms): 2 s on 4 vCPUs (AMD EPYC).", "Together these used 4.1 vCPU-hours."]}}